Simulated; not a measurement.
{"formula": "Mn3Co2", "space_group": "R-3m", "property": "relaxed structure and formation energy", "method": {"name": "r²SCAN", "program": "dft", "known_error": "On magnetic metals in our tests, it missed measured formation enthalpies by 0.08 eV per atom and volumes by 2% on average. Its competing phases and elements may have used any of our builds. Put on one zero, their energies agreed within 0.13 meV per atom in nine of ten, but about one magnetic run in fifty ended in another state."}, "notes": ["A learned potential took the relaxation's first steps, and DFT finished it. No distortion of lower symmetry was looked for, except any that an order of spins or orbitals brings, so the crystal may be unstable against one.", "The hull is built from a list of measured and predicted phases of these elements, in the same method. Most of those were relaxed by a learned potential and then loosely by DFT, which in a few left the potential's cell as it was.", "In our tests the cohesive energies of 22 transition metals missed by 0.4 eV per atom on average, and a compound carries its elements' errors in proportion.", "The states at the Fermi level are averaged over about 0.1 eV.", "A label such as Mn1 counts that element's sites, in the structure's order.", "The formation energy is relative to antiferromagnetic δ-Mn (lower in r²SCAN than its usual form) and ferromagnetic fcc Co (lower in r²SCAN than its usual form).", "r²SCAN puts the magnetic metals Cr, Fe and Co too low in energy beside many of their compounds, so one that has been made can seem unstable, most of all where that element is among its competing phases. In our tests, the formation energies of CoSb, Co₂P, Zr₂Co, HfCo₂, FeGe, FeSi and Cr₃Si lay about 0.1 to 0.2 eV per atom above measured ones, but those of Pt's alloys with Cr or Fe (CrPt₃, FePt, FePt₃ and Fe₃Pt) lay about as far below.", "r²SCAN can give a metal moments that are too large, or that the real one lacks, and can choose the wrong order.", "r²SCAN's large moments on Mn made several metals' volumes over 5% too large in our tests."], "caution": "Some of these results are doubtful; see the notes after them.", "values": {"formation_energy_eV_per_atom": -0.127, "energy_above_hull_meV_per_atom": 85, "cohesive_energy_eV_per_atom": 3.95, "band_gap_eV": 0.0, "states_at_fermi_level_per_eV_per_atom": 0.71, "unenhanced_sommerfeld_coefficient_mJ_per_K2_per_mol_of_atoms": 1.66, "density_g_per_cm3": 7.61, "volume_Å3_per_atom": 12.33, "magnetic_order": "antiferromagnetic", "kind_of_order_is_decided_in_this_method": true, "net_moment_μB_per_formula_unit": 0.0, "dimensions_of_bonding": 3, "is_polar": false, "nearest_neighbours_Å": {"Mn–Co": 2.47}, "neighbours": {"Mn1": "6 Co at 2.53 Å and 8 Mn (2 at 2.56 and 6 at 2.88 Å)", "Mn2": "7 Co (1 at 2.47, 3 at 2.51 and 3 at 2.94 Å) and 7 Mn (4 at 2.56 and 3 at 2.88 Å)", "Co": "10 Mn (7 at 2.47 to 2.53 and 3 at 2.94 Å) and 4 Co (1 at 2.50 and 3 at 2.92 Å)"}, "lowest_mixture_of_other_formulas": [{"formula": "Mn2Co", "space_group": "I4/mmm", "share_of_atoms": 0.8, "formation_energy_eV_per_atom": -0.227, "structure_is_from": "our own calculations"}, {"formula": "MnCo2", "space_group": "Cmmm", "share_of_atoms": 0.2, "formation_energy_eV_per_atom": -0.151, "structure_is_from": "our own calculations"}], "energy_above_that_mixture_meV_per_atom": 85}, "structure": {"cell": {"a": 4.126, "c": 12.548}, "sites": [["Mn", "3a", 0, 0, 0], ["Mn", "6c", 0, 0, 0.2037], ["Co", "6c", 0, 0, 0.4003]], "relaxed_in": "r²SCAN", "before_relaxation": {"source": "a calculated one from the Alexandria database", "space_group": "C2/m", "cell": {"a": 7.863, "b": 3.519, "c": 5.548, "beta": 134.58}, "sites": [["Mn", "2a", 0, 0, 0], ["Mn", "4i", 0.4064, 0, 0.2068], ["Co", "4i", 0.1982, 0, 0.5995]]}}, "notes_on_the_results": {"notes": ["The crystal's relaxation moved far from the starting structure.", "The crystal's relaxation began in space group C2/m with 5 atoms in the primitive cell, and ended within 0.03 Å of the higher symmetry of space group R-3m.", "No other structure of this formula was found to lie lower.", "Against the structure on which the magnetic orders were first compared, the lowest one's relaxation strains the crystal by up to 2.6% and shifts atoms by up to 0.15 Å."]}, "run_times": {"relaxation_and_ground_state": ["The learned potential PET-OMat, first guess at the structure, which DFT may not use (5 atoms): 12 s on 4 vCPUs (AMD EPYC).", "r²SCAN single point, 13 runs (5 atoms, spin-polarised): from 8 s (160 k-points) to 30 s (864 k-points, light settings) on 4 vCPUs (AMD EPYC), summing to 4.0 min.", "r²SCAN single point, 14 runs (spin-polarised, light settings): from 7 s (10 atoms, 384 k-points) to 18 s (20 atoms, 192 k-points) on 16 vCPUs (AMD EPYC), summing to 2.5 min.", "r²SCAN relaxation, 8 runs (spin-polarised): from 17 s (10 atoms, 720 k-points, 2 steps) to 74 s (10 atoms, 336 k-points, 15 steps) on 16 vCPUs (AMD EPYC), summing to 4.2 min.", "r²SCAN single point with band energies (10 atoms, 720 k-points, bands at 484 k-points, spin-polarised): 36 s on 16 vCPUs (AMD EPYC).", "Together these used 2.2 vCPU-hours."]}}